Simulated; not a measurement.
{"molecule": "Ti(CH2Ph)Cl3", "what": "How (benzyl)trichlorotitanium ionises, takes up an electron and breaks into ions, in the gas", "formula": "C7H7Cl3Ti", "ligands": {"CH2Ph": "benzyl"}, "about": "Each species is calculated as one molecule in vacuum, in its lowest form found. Molecules are chosen to fill series, and some have never been made.", "series": ["The ions of M(CH2Ph)Cl3, in the gas", "The ions of TiCl3X, in the gas", "Ions by the loss of CH2Ph from M(CH2Ph)Cl3, in the gas", "Ions by the loss of X from TiCl3X, in the gas", "Ions by the loss of Cl from M(CH2Ph)Cl3, in the gas", "Ions by the loss of Cl from TiCl3X, in the gas"], "method": {"program": "PySCF 2.15.1, with density fitting. Our own code converges most of its orbitals, by direct minimisation, moves the atoms, and does some of its sums in a faster order.", "structures": "Relaxed in ωB97X-D3(BJ) and def2-TZVP (def2-SVP on C and H past 12 atoms), with core potentials beyond Kr, and with diffuse s and p functions for an anion. Differences of its forces gave the harmonic vibrations. Hirshfeld's charges and spins rest on spherical, spin-restricted Hartree–Fock atoms in their ground configurations, with fractional fillings.", "search": "A neutral's shapes, conformers and spins were searched with the learned potential OrbMol-v2, and then with DFT. Each ion was relaxed in its likely spins, first in def2-SVP, from the neutral's structure, from forms that the potential proposed and, with up to 8 atoms, from stretched and bent ones. It's the lowest form that any start reached, even if its bonds changed. Other isomers weren't searched for, and may lie lower.", "energies": "Differences of single points on those structures, with all electrons and scalar relativity (X2C), in x2c-TZVPPall with diffuse s, p and d functions (on H, x2c-TZVPall with a diffuse s). Each electronic state is the lowest found in ωB97X-D3(BJ), and the other methods start from it. Open shells are unrestricted, and so is a singlet where that was found to lower it. The main method is ωB97M-V, whose VV10 term is added after convergence, and B2GP-PLYP is a double hybrid. Each species has the spin that is lowest in ωB97M-V, unless all three other functionals put another lower. PBE0, and r²SCAN more so, tend to spread a hole or an extra electron too widely, which makes such ions too stable. An anion counts only if it holds its electron, in ωB97M-V and at its own structure, since the energy of one that doesn't depends on the basis.", "shared_terms": "Every method's value includes the same spin–orbit shift, from two-component X2C with Boettger's screening, in a split-valence basis, with 30% exact and 70% non-collinear Slater exchange, whose spin part is scaled where a transition metal's spin would otherwise change. In tests that scaling itself lowered a state by up to 0.14 eV (2% of an ionisation energy), and which states had it isn't recorded. The shift can also miss much of a degenerate level's lowering, which matters most in small radicals of heavy metals. Adiabatic values and thresholds are for 0 K, with the same unscaled zero-point energies. Vertical ones have none. An affinity is positive where the anion lies below the neutral.", "neutrals_whose_search_was_refined_in_PBE0-D3(BJ)_in_dft": ["Ti(CH2Ph)Cl3", "TiCl3", "CH2Ph"]}, "checks_against_measurements": ["On 24 measured vertical ionisation energies of transition metals' compounds (d⁰ and d¹⁰ halides and oxides, metallocenes and two carbonyls), ωB97M-V is off by a mean of 0.22 eV (2.3%), which passes the limit of 5% that was set beforehand, as do its trends. It had no case like this one, so this counts as unchecked.", "On 23 measured adiabatic ionisation energies of transition metals' compounds (small oxides, carbonyls, Cp compounds and three monofluorides), ωB97M-V is off by a mean of 0.22 eV (2.9%), which passes the limit of 5% that was set beforehand, as do its trends. It had no case like this one, so this counts as unchecked.", "On 36 measured adiabatic electron affinities of transition metals' compounds (mostly oxides and carbonyls, with only two halides), ωB97M-V is off by a mean of 0.20 eV (9.8%), which passes the limit of 12% that was set beforehand, as do its trends. It had no case like this one, so this counts as unchecked.", "On 14 measured vertical detachment energies (two thirds of them of metal halides' closed-shell anions), ωB97M-V is off by a mean of 0.13 eV (2.7%), but that is too few to judge. It gave no value for 1 more. Its mean signed error is -2.0%, and its largest is 0.22 eV. Its differences between related molecules are 17% off, and 5 of the 5 that are clearly not zero have the right sign. The other methods' mean errors are PBE0-D3(BJ) 11.1% on 14, r²SCAN-D4 15.0% on 14, B2GP-PLYP-D3(BJ) 5.4% on 14, CCSD(T) 1.2% on 14.", "On 16 measured thresholds of dissociative ionisation (of halomethanes, three hydrides and three carbonyls), ωB97M-V is off by a mean of 0.25 eV (2.1%), which passes the limit of 3% that was set beforehand, as do its trends. It had no case like this one, so this counts as unchecked.", "Vertical affinities and the other thresholds have no check of their own."], "check_of_the_search": "120 of these molecules, of up to 25 atoms, were drawn at random and calculated again from other starts, with twice the search. Of 63 main-group ones, 59 kept their ionisation energies and adiabatic affinity within 0.05 eV (about 0.5% of an ionisation energy), and in 1 a value changed by over 0.2 eV or only one search found the ion. Of 57 with a transition metal, 54 kept their ionisation energies and adiabatic affinity within 0.05 eV (about 0.5% of an ionisation energy), and in none a value changed by over 0.2 eV or only one search found the ion.", "check_in_a_second_code": "Psi4 1.11 repeated ωB97M-V's single points for 56 small molecules drawn at random, from its own first guess and with no search for the electronic state. Of 99 adiabatic ionisation energies and affinities, 88 agree within 0.02 eV (about 0.2% of an ionisation energy, or 1% of an affinity), and 9 differ by over 0.1 eV. In 8 of those Psi4's total energies are the higher, as they would be if it stopped in a higher state. The median difference is 0.3 meV. ", "doubts": ["For 53 smaller compounds of Ti(IV), ωB97M-V's adiabatic affinities were a median 0.24 eV (14%) above CCSD(T)'s, its covalent bond energies 0.31 eV (8%) below, and its thresholds of attachment 0.37 eV (15%) below. The double hybrid's medians were within about 0.1 eV.", "Some of these results are doubtful; see the notes after them."], "ionisation": {"vertical_ionisation_energy": {"eV": {"ωB97M-V": 8.57, "PBE0-D3(BJ)": 8.43, "r²SCAN-D4": 8.3, "B2GP-PLYP-D3(BJ)": 8.56}, "agreement": "They agree on its sign, and span 0.27 eV (3% of ωB97M-V's).", "of_which_eV": {"spin–orbit": 0.0}}, "adiabatic_ionisation_energy": {"eV": {"ωB97M-V": 8.2, "PBE0-D3(BJ)": 8.06, "r²SCAN-D4": 7.96, "B2GP-PLYP-D3(BJ)": 8.17}, "agreement": "They agree on its sign, and span 0.24 eV (3% of ωB97M-V's).", "of_which_eV": {"zero-point": -0.01, "spin–orbit": 0.0}}, "the_ion's_relaxation_from_the_neutral's_structure_in_ωB97M-V_eV": -0.37, "the_orbital_that_is_emptied_in_ωB97M-V": {"percent_on": {"C 2p": 80, "Ti 3d": 11, "Cl 3p": 4}, "rms_radius_Å": 2.3, "without_that_electron_it_is_a": "doublet"}}, "attachment": {"vertical_electron_affinity": {"eV": {"ωB97M-V": 2.06, "PBE0-D3(BJ)": 1.89, "r²SCAN-D4": 1.57, "B2GP-PLYP-D3(BJ)": 1.7}, "agreement": "They agree on its sign, and span 0.49 eV (24% of ωB97M-V's).", "of_which_eV": {"spin–orbit": 0.0}}, "adiabatic_electron_affinity": {"eV": {"ωB97M-V": 2.6, "PBE0-D3(BJ)": 2.39, "r²SCAN-D4": 2.08, "B2GP-PLYP-D3(BJ)": 2.21}, "agreement": "They agree on its sign, and span 0.52 eV (20% of ωB97M-V's).", "of_which_eV": {"zero-point": 0.06, "spin–orbit": 0.0}}, "anion's_vertical_detachment_energy": {"eV": {"ωB97M-V": 2.96, "PBE0-D3(BJ)": 2.74, "r²SCAN-D4": 2.35, "B2GP-PLYP-D3(BJ)": 2.54}, "agreement": "They agree on its sign, and span 0.61 eV (21% of ωB97M-V's).", "of_which_eV": {"spin–orbit": 0.0}}, "the_ion's_relaxation_from_the_neutral's_structure_in_ωB97M-V_eV": -0.49, "the_extra_electron's_orbital_in_the_relaxed_anion_in_ωB97M-V": {"percent_on": {"Ti 3d": 80, "Cl 3p": 12, "beyond the free atoms' filled and partly filled shells": 7}, "rms_radius_Å": 1.2, "without_that_electron_it_is_a": "singlet"}}, "breaking": {"a_threshold_is": "The least energy that an electron has to bring, for two parts at rest in their lowest forms. An ion can appear later than that, since no barrier or rate of breaking is calculated, and attachment happens only at the molecule's resonances, which aren't calculated either. A negative threshold means that the step gives out energy. To break a bond into neutrals or an ion pair, an electron usually has to excite the molecule first, which can take several eV more than the energy given. Only the breaks that are listed were calculated, and another, such as one within a ligand or the loss of H2 or HX, may need less.", "breaks": [{"parts": [{"species": "TiCl3", "name": "titanium trichloride", "spins": {"TiCl3": "doublet", "TiCl3⁺": "singlet", "TiCl3⁻": "triplet"}, "in_ωB97M-V_eV": {"adiabatic ionisation energy": 9.18, "adiabatic electron affinity": 2.18}}, {"species": "CH2Ph", "name": "benzyl radical", "spins": {"CH2Ph": "doublet", "CH2Ph⁺": "singlet", "CH2Ph⁻": "singlet"}, "in_ωB97M-V_eV": {"adiabatic ionisation energy": 7.17, "adiabatic electron affinity": 0.87}}], "thresholds": [{"bond dissociation energy at 0 K": "Ti(CH2Ph)Cl3 → TiCl3 + CH2Ph", "eV": {"ωB97M-V": 1.7, "PBE0-D3(BJ)": 1.79, "r²SCAN-D4": 1.91, "B2GP-PLYP-D3(BJ)": 2.21}, "agreement": "They agree on its sign, and span 0.51 eV (30% of ωB97M-V's).", "of_which_eV": {"zero-point": -0.1, "spin–orbit": 0.0}}, {"dissociative ionisation": "e⁻ + Ti(CH2Ph)Cl3 → TiCl3⁺ + CH2Ph + 2 e⁻", "eV": {"ωB97M-V": 10.88, "PBE0-D3(BJ)": 10.76, "r²SCAN-D4": 10.58, "B2GP-PLYP-D3(BJ)": 10.97}, "agreement": "They agree on its sign, and span 0.39 eV (4% of ωB97M-V's).", "of_which_eV": {"zero-point": -0.07, "spin–orbit": 0.0}, "dissociation_energy_of_Ti(CH2Ph)Cl3⁺_into_these_in_ωB97M-V_eV": 2.68}, {"dissociative ionisation": "e⁻ + Ti(CH2Ph)Cl3 → TiCl3 + CH2Ph⁺ + 2 e⁻", "eV": {"ωB97M-V": 8.87, "PBE0-D3(BJ)": 9.06, "r²SCAN-D4": 9.27, "B2GP-PLYP-D3(BJ)": 9.2}, "agreement": "They agree on its sign, and span 0.40 eV (5% of ωB97M-V's).", "of_which_eV": {"zero-point": -0.02, "spin–orbit": 0.0}, "dissociation_energy_of_Ti(CH2Ph)Cl3⁺_into_these_in_ωB97M-V_eV": 0.67}, {"dissociative attachment": "e⁻ + Ti(CH2Ph)Cl3 → TiCl3⁻ + CH2Ph", "eV": {"ωB97M-V": -0.48, "PBE0-D3(BJ)": -0.25, "r²SCAN-D4": 0.08, "B2GP-PLYP-D3(BJ)": 0.21}, "agreement": "They disagree on its sign, and span 0.69 eV (144% of ωB97M-V's).", "of_which_eV": {"zero-point": -0.12, "spin–orbit": 0.0}, "dissociation_energy_of_Ti(CH2Ph)Cl3⁻_into_these_in_ωB97M-V_eV": 2.13}, {"dissociative attachment": "e⁻ + Ti(CH2Ph)Cl3 → TiCl3 + CH2Ph⁻", "eV": {"ωB97M-V": 0.83, "PBE0-D3(BJ)": 0.97, "r²SCAN-D4": 1.13, "B2GP-PLYP-D3(BJ)": 1.23}, "agreement": "They agree on its sign, and span 0.40 eV (48% of ωB97M-V's).", "of_which_eV": {"zero-point": -0.16, "spin–orbit": 0.0}, "dissociation_energy_of_Ti(CH2Ph)Cl3⁻_into_these_in_ωB97M-V_eV": 3.44}, {"ion pair": "e⁻ + Ti(CH2Ph)Cl3 → TiCl3⁻ + CH2Ph⁺ + e⁻", "eV": {"ωB97M-V": 6.69, "PBE0-D3(BJ)": 7.02, "r²SCAN-D4": 7.43, "B2GP-PLYP-D3(BJ)": 7.2}, "agreement": "They agree on its sign, and span 0.74 eV (11% of ωB97M-V's).", "of_which_eV": {"zero-point": -0.05, "spin–orbit": 0.0}}]}, {"parts": [{"species": "Ti(CH2Ph)Cl2", "name": "(benzyl)dichlorotitanium", "spins": {"Ti(CH2Ph)Cl2": "doublet", "Ti(CH2Ph)Cl2⁺": "singlet", "Ti(CH2Ph)Cl2⁻": "triplet"}, "in_ωB97M-V_eV": {"adiabatic ionisation energy, to Ti(CH2Ph)Cl2⁺ (rearranged)": 6.84, "adiabatic electron affinity": 1.52}, "notes": ["Ti(CH2Ph)Cl2 has 1 further Ti–C contact at a bonding distance (2.29 Å).", "Ti(CH2Ph)Cl2⁺ has 5 new Ti–C contacts at a bonding distance (2.39, 2.45, 2.52 Å).", "In the search's def2-SVP, the lowest form with the neutral's bonds is a triplet 1.0 eV higher, which may not be a minimum."]}, {"species": "Cl", "name": "chlorine atom", "spins": {"Cl": "doublet", "Cl⁺": "triplet", "Cl⁻": "singlet"}, "in_ωB97M-V_eV": {"adiabatic ionisation energy": 12.99, "adiabatic electron affinity": 3.59}}], "thresholds": [{"bond dissociation energy at 0 K": "Ti(CH2Ph)Cl3 → Ti(CH2Ph)Cl2 + Cl", "eV": {"ωB97M-V": 3.71, "PBE0-D3(BJ)": 3.82, "r²SCAN-D4": 4.12, "B2GP-PLYP-D3(BJ)": 4.01}, "agreement": "They agree on its sign, and span 0.41 eV (11% of ωB97M-V's).", "of_which_eV": {"zero-point": -0.05, "spin–orbit": -0.04}}, {"dissociative ionisation": "e⁻ + Ti(CH2Ph)Cl3 → Ti(CH2Ph)Cl2⁺ (rearranged) + Cl + 2 e⁻", "eV": {"ωB97M-V": 10.56, "PBE0-D3(BJ)": 10.61, "r²SCAN-D4": 10.71, "B2GP-PLYP-D3(BJ)": 10.43}, "agreement": "They agree on its sign, and span 0.28 eV (3% of ωB97M-V's).", "of_which_eV": {"zero-point": 0.01, "spin–orbit": -0.04}, "dissociation_energy_of_Ti(CH2Ph)Cl3⁺_into_these_in_ωB97M-V_eV": 2.36}, {"dissociative ionisation": "e⁻ + Ti(CH2Ph)Cl3 → Ti(CH2Ph)Cl2 + Cl⁺ + 2 e⁻", "eV": {"ωB97M-V": 16.7, "PBE0-D3(BJ)": 16.8, "r²SCAN-D4": 17.15, "B2GP-PLYP-D3(BJ)": 16.9}, "agreement": "They agree on its sign, and span 0.45 eV (3% of ωB97M-V's).", "of_which_eV": {"zero-point": -0.05, "spin–orbit": -0.01}, "dissociation_energy_of_Ti(CH2Ph)Cl3⁺_into_these_in_ωB97M-V_eV": 8.5}, {"dissociative attachment": "e⁻ + Ti(CH2Ph)Cl3 → Ti(CH2Ph)Cl2⁻ + Cl", "eV": {"ωB97M-V": 2.19, "PBE0-D3(BJ)": 2.4, "r²SCAN-D4": 2.74, "B2GP-PLYP-D3(BJ)": 2.73}, "agreement": "They agree on its sign, and span 0.55 eV (25% of ωB97M-V's).", "of_which_eV": {"zero-point": -0.12, "spin–orbit": -0.04}, "dissociation_energy_of_Ti(CH2Ph)Cl3⁻_into_these_in_ωB97M-V_eV": 4.79}, {"dissociative attachment": "e⁻ + Ti(CH2Ph)Cl3 → Ti(CH2Ph)Cl2 + Cl⁻", "eV": {"ωB97M-V": 0.13, "PBE0-D3(BJ)": 0.3, "r²SCAN-D4": 0.55, "B2GP-PLYP-D3(BJ)": 0.5}, "agreement": "They agree on its sign, and span 0.42 eV (323% of ωB97M-V's).", "of_which_eV": {"zero-point": -0.05, "spin–orbit": 0.0}, "dissociation_energy_of_Ti(CH2Ph)Cl3⁻_into_these_in_ωB97M-V_eV": 2.73}, {"ion pair": "e⁻ + Ti(CH2Ph)Cl3 → Ti(CH2Ph)Cl2⁺ (rearranged) + Cl⁻ + e⁻", "eV": {"ωB97M-V": 6.97, "PBE0-D3(BJ)": 7.09, "r²SCAN-D4": 7.13, "B2GP-PLYP-D3(BJ)": 6.92}, "agreement": "They agree on its sign, and span 0.21 eV (3% of ωB97M-V's).", "of_which_eV": {"zero-point": 0.01, "spin–orbit": 0.0}}]}], "notes": ["In ωB97M-V the lowest dissociative ionisation here is e⁻ + Ti(CH2Ph)Cl3 → TiCl3 + CH2Ph⁺ + 2 e⁻, at 8.87 eV. It's the lowest in the other methods too.", "In ωB97M-V the lowest dissociative attachment here is e⁻ + Ti(CH2Ph)Cl3 → TiCl3⁻ + CH2Ph, at -0.48 eV. It's the lowest in the other methods too."]}, "structures": [{"species": "Ti(CH2Ph)Cl3", "spin": "singlet", "in_ωB97X-D3(BJ)": {"parts": [{"part": "Ti", "count": 1, "Hirshfeld_charge_e": 0.43}, {"part": "CH2Ph", "count": 1, "distances_Å": {"Ti–C": 2.028}, "Hirshfeld_charge_e": 0.01}, {"part": "Cl", "count": 3, "distances_Å": {"Ti–Cl": 2.182}, "Hirshfeld_charge_e": -0.15}], "angles_degrees": {"C–Ti–Cl": [102, 108], "Cl–Ti–Cl": [110, 117]}, "zero_point_energy_eV": 3.348, "atoms_Å": "Ti 0.000 0.000 0.000; C 2.779 -2.207 -0.210; C 3.945 -2.506 0.493; C 3.874 -2.934 1.820; C 2.628 -3.061 2.440; C 1.463 -2.762 1.736; C 1.520 -2.336 0.399; C 0.269 -1.981 -0.344; H 2.842 -1.865 -1.247; H 4.916 -2.401 0.001; H 4.789 -3.166 2.373; H 2.564 -3.394 3.479; H 0.491 -2.856 2.229; H 0.347 -2.100 -1.437; H -0.633 -2.492 0.027; Cl -0.289 0.276 2.145; Cl -1.849 0.400 -1.072; Cl 1.664 1.066 -0.925"}}, {"species": "Ti(CH2Ph)Cl3⁺", "spin": "doublet", "⟨S²⟩_in_ωB97M-V": 0.78, "starts_relaxed": {"by the learned potential": 24, "by DFT": 3}, "in_ωB97X-D3(BJ)": {"parts": [{"part": "Ti", "count": 1, "Hirshfeld_charge_e": 0.48, "Hirshfeld_spin": 0.19}, {"part": "CH2Ph", "count": 1, "distances_Å": {"Ti–C": 2.175}, "Hirshfeld_charge_e": 0.66, "Hirshfeld_spin": 0.8}, {"part": "Cl", "count": 3, "distances_Å": {"Ti–Cl": 2.138}, "Hirshfeld_charge_e": -0.05, "Hirshfeld_spin": 0.01}], "angles_degrees": {"C–Ti–Cl": [102, 106], "Cl–Ti–Cl": [113, 114]}, "zero_point_energy_eV": 3.343, "atoms_Å": "Ti 0.000 0.000 0.000; C 2.815 -2.262 -0.252; C 3.963 -2.534 0.456; C 3.874 -2.944 1.806; C 2.621 -3.086 2.445; C 1.465 -2.816 1.751; C 1.525 -2.403 0.372; C 0.334 -2.120 -0.351; H 2.866 -1.947 -1.298; H 4.941 -2.437 -0.019; H 4.790 -3.155 2.365; H 2.577 -3.411 3.488; H 0.488 -2.921 2.230; H 0.393 -2.076 -1.450; H -0.620 -2.488 0.056; Cl -0.229 0.231 2.114; Cl -1.796 0.362 -1.083; Cl 1.697 1.017 -0.812"}}, {"species": "Ti(CH2Ph)Cl3⁻", "spin": "doublet", "⟨S²⟩_in_ωB97M-V": 0.75, "starts_relaxed": {"by the learned potential": 24, "by DFT": 2}, "in_ωB97X-D3(BJ)": {"parts": [{"part": "Ti", "count": 1, "Hirshfeld_charge_e": 0.31, "Hirshfeld_spin": 0.91}, {"part": "CH2Ph", "count": 1, "distances_Å": {"Ti–C": 2.12}, "Hirshfeld_charge_e": -0.37, "Hirshfeld_spin": 0.01}, {"part": "Cl", "count": 2, "distances_Å": {"Ti–Cl": 2.302}, "Hirshfeld_charge_e": -0.33, "Hirshfeld_spin": 0.03}, {"part": "Cl", "count": 1, "distances_Å": {"Ti–Cl": 2.287}, "Hirshfeld_charge_e": -0.29, "Hirshfeld_spin": 0.02}], "angles_degrees": {"C–Ti–Cl": [102, 104, 108], "Cl–Ti–Cl": [107, 115, 119]}, "zero_point_energy_eV": 3.291, "atoms_Å": "Ti 0.000 0.000 0.000; C -1.803 -0.566 -3.198; C -2.057 -1.509 -4.194; C -1.024 -1.970 -5.017; C 0.269 -1.479 -4.813; C 0.521 -0.539 -3.814; C -0.509 -0.050 -2.986; C -0.232 0.920 -1.896; H -2.617 -0.231 -2.547; H -3.074 -1.892 -4.327; H -1.222 -2.711 -5.797; H 1.095 -1.836 -5.438; H 1.541 -0.177 -3.652; H 0.653 1.545 -2.101; H -1.095 1.583 -1.699; Cl 0.283 1.761 1.456; Cl 1.863 -1.288 -0.324; Cl -1.979 -1.036 0.550"}}], "notes_on_the_results": {"doubts": ["ωB97M-V lies 0.33 eV outside the other functionals' range for e⁻ + Ti(CH2Ph)Cl3 → TiCl3⁻ + CH2Ph⁺ + e⁻, so the main value is unsure. In smaller compounds of transition metals where it did so, CCSD(T) usually lay towards the others.", "In the reference determinant of B2GP-PLYP-D3(BJ), CH2Ph is a mixture of spins (⟨S²⟩ is 0.95, against 0.75 for a pure doublet), which makes B2GP-PLYP-D3(BJ) less sure."]}, "run_times": ["ωB97X-D3(BJ) relaxations of a neutral species, with its vibrations, and its single points in four functionals and with spin–orbit coupling, and its ions at that structure, its Hartree–Fock orbitals and its dipole in small fields, in PySCF (18 atoms): 1,287 s on 16 vCPUs (Intel Xeon).", "search over the ions' shapes, conformers and spins, with the learned potential OrbMol-v2, 4 runs (4 to 18 atoms): 21 to 136 s each on 4 vCPUs (AMD EPYC).", "ωB97X-D3(BJ) relaxations of a cation, with its vibrations, and its single points in four functionals and with spin–orbit coupling, in PySCF (18 atoms): 1,300 s on 16 vCPUs (AMD EPYC).", "ωB97X-D3(BJ) relaxations of an anion, with its vibrations, and its single points in four functionals and with spin–orbit coupling, in PySCF (18 atoms): 2,302 s on 16 vCPUs (Intel Xeon).", "ωB97X-D3(BJ) relaxations of a neutral species, with its vibrations, and its single points in four functionals and with spin–orbit coupling, and its ions at that structure, its Hartree–Fock orbitals and its dipole in small fields, in PySCF, 2 runs (1 to 4 atoms): 20 to 705 s each on 4 vCPUs (AMD EPYC).", "ωB97X-D3(BJ) relaxations of a cation, with its vibrations, and its single points in four functionals and with spin–orbit coupling, in PySCF, 2 runs (1 to 4 atoms): 14 to 594 s each on 4 vCPUs (AMD EPYC).", "ωB97X-D3(BJ) relaxations of an anion, with its vibrations, and its single points in four functionals and with spin–orbit coupling, in PySCF, 2 runs (1 to 4 atoms): 13 to 838 s each on 4 vCPUs (AMD EPYC).", "ωB97X-D3(BJ) relaxations of a neutral species, with its vibrations, and its single points in four functionals and with spin–orbit coupling, and its ions at that structure, its Hartree–Fock orbitals and its dipole in small fields, in PySCF, 2 runs (14 to 17 atoms): 493 to 2,917 s each on 8 vCPUs (AMD EPYC).", "ωB97X-D3(BJ) relaxations of a cation, with its vibrations, and its single points in four functionals and with spin–orbit coupling, in PySCF, 2 runs (14 to 17 atoms): 276 to 1,254 s each on 8 vCPUs (AMD EPYC).", "ωB97X-D3(BJ) relaxations of an anion, with its vibrations, and its single points in four functionals and with spin–orbit coupling, in PySCF, 2 runs (14 to 17 atoms): 333 to 4,164 s each on 8 vCPUs (AMD EPYC).", "search over shapes, conformers and spins, with the learned potential OrbMol-v2 (17 atoms): 56 s on 4 vCPUs (AMD EPYC)."]}